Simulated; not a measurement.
{"formula": "VPt2", "space_group": "Immm", "property": "relaxed structure and ground state", "method": {"name": "PBE+D3", "program": "dft", "in_general": "The crystal is relaxed with density functional theory in a plane-wave PAW code, using PBE+D3, with spin. That is PBE, a GGA functional, with the D3(BJ) correction for dispersion forces. DFT starts from a learned potential's guess (PET-MAD or PET-OMat) where that lies near the starting structure, and from the starting structure too where the guess goes far. A few collinear magnetic orders are tried wherever a moment survives, and the relaxation keeps the starting symmetry unless such an order lowers it. All this is at 0 K, for perfectly ordered crystals, without zero-point energy, spin–orbit coupling or a Hubbard U."}, "values": {"volume_Å3_per_atom": 14.22, "density_g_per_cm3": 17.17, "formation_energy_eV_per_atom": -0.561, "band_gap_eV": 0.0, "magnetic_order": "none"}, "structure": {"cell": {"a": 2.712, "b": 3.785, "c": 8.313}, "sites": [["V", "2a", 0, 0, 0], ["Pt", "4i", 0, 0, 0.3392]], "relaxed_in": "PBE+D3", "starting_structure": "a measured one from the Crystallography Open Database", "before_relaxation": {"space_group": "Immm", "cell": {"a": 2.73, "b": 3.8, "c": 8.323}, "sites": [["V", "2a", 0, 0, 0], ["Pt", "4i", 0, 0, 0.341]]}}, "measured": ["Measured at an unlisted temperature: a = 2.730 Å, b = 3.800 Å and c = 8.323 Å (Giessen and Grant, Journal of the Less-Common Metals 8, 114, 1965; COD 1538092). The relaxed volume is 1.2% smaller. In the measured cell, the relaxed fractional coordinates put every atom within 0.02 Å of its measured place."], "notes_on_the_results": {"notes": ["Relaxed VPt₂: space group Immm, 3 atoms in the primitive cell, 14.22 Å³ per atom, 17.17 g/cm³", "Neighbours: V has 10 Pt (8 at 2.68 and 2 at 2.82 Å) and 2 V at 2.71 Å [cuboctahedron]. Pt has 7 Pt (1 at 2.67, 2 at 2.71 and 4 at 2.76 Å) and 5 V (4 at 2.68 and 1 at 2.82 Å) [cuboctahedron].", "Formation energy: −0.561 eV per atom, from bcc V (space group Im-3m) and fcc Pt (space group Fm-3m).", "Magnetism: no moments. No lower state came from starting with parallel or opposed spins.", "Band gap (PBE+D3): none, so it is a metal. The density of states at the Fermi level, averaged over about 0.1 eV, is 0.69 per eV per atom."]}, "run_times": {"this_calculation": ["PBE+D3 single point, 11 runs: from 4 s (3 atoms, 960 k-points, light settings) to 16 s (6 atoms, 480 k-points, spin-polarised, light settings) on 4 vCPUs, summing to 1.7 min.", "PBE+D3 relaxation (3 atoms, 960 k-points, 6 steps): 12 s on 4 vCPUs (Intel Xeon).", "PBE+D3 relaxation (3 atoms, 4,608 k-points, 6 steps): 17 s on 16 vCPUs (AMD EPYC).", "PBE+D3 single point with band energies (3 atoms, 1,125 k-points, bands at 711 k-points): 14 s on 4 vCPUs (Intel Xeon).", "s-dftd3, D3 dispersion energies at several volumes (3 atoms): 2 s on 4 vCPUs (AMD EPYC).", "Together these used 13 vCPU-minutes."]}}